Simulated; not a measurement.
{"material": "I-4 Ni₃P(110) on I4₁/amd Sn(110)", "family": "joints between two conductors", "design": {"substrate": "Sn", "film": "Ni3P", "fit": 1}, "method": "One abrupt interface between two stoichiometric slabs in vacuum, at 0 K, with the film strained to the substrate. Indices are on the axes of each space group's standard setting. Each crystal was relaxed beforehand in r²SCAN+rVV10 in VASP. The learned potential PET-MAD ranked its faces and endings, and with D3 chose the arrangement, and but for magnetic metals and some other magnets set the film's thinning and inner displacements and each slab's far face, which DFT holds as they are. r²SCAN+rVV10 in our DFT code (PAW, 480 eV, dipole correction) relaxed up to 6 Å on each side of the interface, and the same atoms of each slab alone, for up to three pairs of endings. The values are those of the pair with the highest work of separation less the cost of its two cuts, which is the potential's less what the bare slabs gain in DFT.", "check_against_measurements": {"summary": "The works were compared with published values for 30 pairs. The 6 pairs of solid elements, whose values rest on estimated surface energies, were 0.27 J/m² off (root mean square), but the 24 of a metal on a carbide, nitride or boride, mostly measured as liquid drops and then raised by 28% (the median by which the solid metals' calculated surface energies exceed their liquids' measured surface tensions), were 1.3 J/m² too high on average, and their differences hardly beat predicting none (1.15 against 1.26 J/m²). The work functions of 41 faces, nearly all of elements, were 0.31 eV off, and 0.11 eV too low on average. Works between other compounds, and the distance, are unchecked. About a fifth of the library was added after this comparison: most of its magnets, ordered alloys and semimetals, every crystal of over 24 atoms, and those with Pr, Nd or a noble gas.", "properties": {"work of separation": {"bar": "missed, with an error in a change of 1.18 J/m², against a bar of 0.45 and 1.44 for predicting no change", "least_change_taken_as_resolved": "1.45 J/m²"}, "contact potential": {"bar": "missed, with an error in a change of 0.41 eV, against a bar of 0.30 and 0.82 for predicting no change", "least_change_taken_as_resolved": "0.45 eV"}}}, "warnings": ["Nothing tests how far the two crystals would react in time, or whether this interface could be grown. Other faces, endings or oxygen contents can give very different values."], "caution": "Some of these results are doubtful; see the notes after them.", "substrate": {"formula": "Sn", "space_group": "I4_1/amd", "lattice_lengths_A": [5.836, 5.836, 3.185], "face": "(110)", "cells_in_the_ending": 1, "outer_planes_before_relaxing": "Sn, Sn at 2.1 Å", "bare_work_function_eV": 4.57}, "film": {"formula": "Ni3P", "space_group": "I-4", "lattice_lengths_A": [8.844, 8.844, 4.317], "face": "(110)", "cells_in_the_ending": 1, "outer_planes_before_relaxing": "Ni₂, NiP at 0.4 Å, P at 1.0 Å, Ni at 1.3 Å", "on_the_relaxed_bare_face": "each element's outermost atom lies at a depth of 0.0 Å for Ni and 0.2 Å for P", "note": "The lattice lengths are the unstrained crystal's, and the bare levels the strained film's.", "bare_work_function_eV": 4.88}, "fit": "4 cells of Ni₃P(110) on 8 of Sn(110), with [001] along [1-10], in 105.2 Å² and 176 atoms; the film is strained by +1.9% and −4.4% in the plane and +2.0% along its normal", "values": {"work_of_separation_J_per_m2": 1.96, "shortest_distance_across_A": 2.43, "contact_potential_eV": 0.32}, "standard_errors": {}, "definitions": {"work_of_separation_J_per_m2": "The energy to part the interface into two relaxed slabs, with the film still strained.", "shortest_distance_across_A": "The shortest distance between an atom of the substrate and one of the film.", "contact_potential_eV": "The film's work function less the substrate's, on the bare faces that join."}, "search": ["the learned potential PET-MAD, with D3's dispersion, relaxed 32 placings, and has a work of separation of 1.96 J/m² for this one", "Sn ends, before relaxing and in one cell of its face, in Sn, Sn at 2.1 Å", "Ni₃P ends, before relaxing and in one cell of its face, in Ni₂, NiP at 0.4 Å, P at 1.0 Å, Ni at 1.3 Å"], "other_endings": [], "bonding": "shortest distance across 2.43 Å (Ni–Sn, the film's atom first); contacts within 1.17 times their covalent radii and 0.7 Å of both atoms' shortest: Ni–Sn 20.9 per nm² at 2.43–3.05 Å, P–Sn 1.0 per nm² at 2.84 Å", "structure": {"cell_A": [[0.0, 8.254, 0.0], [-12.741, 0.0, 0.0], [0.0, 0.0, 38.4]], "symbols": "Sn Sn Sn Sn Sn Sn Sn Sn Sn Sn Sn Sn Sn Sn Sn Sn Sn Sn Sn Sn Sn Sn Sn Sn Sn Sn Sn Sn Sn Sn Sn Sn Sn Sn Sn Sn Sn Sn Sn Sn Sn Sn Sn Sn Sn Sn Sn Sn Ni Ni P Ni P Ni Ni Ni Ni Ni Ni P Ni P Ni Ni Ni Ni P Ni P Ni Ni Ni Ni Ni Ni P Ni P Ni Ni Ni Ni P Ni P Ni Ni Ni Ni Ni Ni P Ni P Ni Ni Ni Ni P Ni P Ni Ni Ni Ni Ni Ni P Ni P Ni Ni Ni Ni P Ni P Ni Ni Ni Ni Ni Ni P Ni P Ni Ni Ni Ni P Ni P Ni Ni Ni Ni Ni Ni P Ni P Ni Ni Ni Ni P Ni P Ni Ni Ni Ni Ni Ni P Ni P Ni Ni Ni Ni P Ni P Ni Ni Ni Ni Ni Ni P Ni P Ni Ni", "substrate_atoms": 48, "positions_from_the_learned_potential_A": [[-9.55, 4.13, 7.47], [-10.34, 6.2, 9.46], [-11.14, 4.13, 11.59], [-8.36, 6.29, 13.67], [-9.66, 4.32, 15.65], [-10.94, 5.4, 18.17], [-7.96, 0.01, 7.47], [-8.75, 2.07, 9.46], [-9.55, 0.0, 11.59], [-6.89, 2.08, 13.69], [-8.1, 0.07, 15.83], [-8.28, 2.45, 17.67], [-6.37, 4.13, 7.47], [-7.16, 6.2, 9.46], [-7.95, 4.13, 11.59], [-5.18, 6.31, 13.69], [-6.46, 4.28, 15.7], [-7.07, 6.29, 17.77], [-4.77, 0.01, 7.47], [-5.56, 2.07, 9.46], [-6.36, 0.0, 11.59], [-3.66, 2.17, 13.65], [-4.97, 0.27, 15.75], [-4.94, 2.54, 17.75], [-3.18, 4.13, 7.47], [-3.97, 6.2, 9.46], [-4.77, 4.13, 11.59], [-1.99, 6.28, 13.66], [-3.27, 4.33, 15.72], [-3.94, 6.48, 17.58], [-1.59, 0.01, 7.47], [-2.38, 2.07, 9.46], [-3.18, 0.0, 11.59], [-0.4, 2.18, 13.65], [-1.77, 0.27, 15.55], [-1.47, 2.42, 17.58], [-12.74, 4.13, 7.47], [-0.79, 6.2, 9.46], [-1.58, 4.13, 11.59], [-11.56, 6.3, 13.62], [-0.14, 4.41, 15.68], [-0.75, 6.93, 17.88], [-11.14, 0.01, 7.47], [-11.93, 2.07, 9.46], [-12.73, 0.0, 11.59], [-10.0, 2.19, 13.61], [-11.18, 0.27, 15.54], [-11.31, 1.56, 18.25], [-7.02, 0.44, 30.93], [-4.53, 7.77, 30.93], [-6.32, 6.63, 30.75], [-2.16, 0.5, 30.65], [-2.76, 2.56, 30.33], [-4.6, 1.51, 29.79], [-7.22, 1.56, 28.81], [-5.89, 7.77, 28.79], [-3.51, 7.79, 28.47], [-2.21, 1.6, 28.33], [-4.92, 1.56, 27.44], [-6.81, 6.83, 27.09], [-7.27, 0.62, 26.46], [-3.21, 2.57, 26.56], [-5.05, 7.82, 26.14], [-2.55, 0.5, 26.09], [-6.86, 6.69, 24.79], [-4.39, 1.62, 24.79], [-6.21, 0.49, 24.34], [-2.18, 2.71, 24.42], [-2.62, 0.65, 23.79], [-4.49, 7.77, 23.44], [-7.24, 7.79, 22.58], [-5.92, 1.63, 22.47], [-3.55, 1.65, 22.12], [-2.2, 7.79, 21.96], [-4.99, 7.72, 21.08], [-6.85, 0.63, 20.67], [-7.39, 6.84, 20.15], [-3.24, 0.53, 20.24], [-5.05, 1.65, 20.01], [-2.61, 2.62, 19.78], [-0.65, 6.63, 30.93], [-10.9, 5.71, 30.93], [-12.7, 4.56, 30.75], [-8.53, 6.69, 30.65], [-9.14, 0.5, 30.33], [-10.97, 7.7, 29.79], [-0.85, 7.75, 28.81], [-12.26, 5.71, 28.79], [-9.88, 5.72, 28.47], [-8.58, 7.79, 28.33], [-11.29, 7.75, 27.44], [-0.44, 4.77, 27.09], [-0.9, 6.82, 26.46], [-9.58, 0.51, 26.56], [-11.42, 5.76, 26.14], [-8.92, 6.69, 26.09], [-0.49, 4.62, 24.8], [-10.76, 7.83, 24.8], [-12.59, 6.69, 24.38], [-8.55, 0.63, 24.43], [-9.0, 6.84, 23.8], [-10.88, 5.71, 23.48], [-0.87, 5.72, 22.62], [-12.28, 7.82, 22.52], [-9.95, 7.85, 22.13], [-8.61, 5.72, 22.0], [-11.35, 5.73, 21.13], [-0.47, 6.86, 20.78], [-0.99, 4.8, 20.04], [-9.59, 6.79, 20.26], [-11.48, 7.68, 19.59], [-8.99, 0.62, 19.78], [-7.02, 4.56, 30.93], [-4.53, 3.64, 30.93], [-6.32, 2.5, 30.75], [-2.16, 4.63, 30.65], [-2.76, 6.69, 30.33], [-4.6, 5.64, 29.79], [-7.22, 5.69, 28.81], [-5.89, 3.65, 28.79], [-3.51, 3.66, 28.47], [-2.21, 5.72, 28.33], [-4.92, 5.69, 27.44], [-6.81, 2.7, 27.09], [-7.27, 4.75, 26.46], [-3.21, 6.7, 26.56], [-5.05, 3.69, 26.14], [-2.55, 4.63, 26.09], [-6.85, 2.56, 24.79], [-4.39, 5.76, 24.79], [-6.22, 4.63, 24.35], [-2.19, 6.84, 24.43], [-2.63, 4.78, 23.79], [-4.49, 3.64, 23.46], [-7.24, 3.67, 22.58], [-5.93, 5.76, 22.47], [-3.56, 5.78, 22.08], [-2.22, 3.67, 21.98], [-4.96, 3.7, 21.12], [-6.83, 4.76, 20.7], [-7.37, 2.7, 20.05], [-3.23, 4.68, 20.21], [-5.09, 5.73, 19.72], [-2.58, 6.75, 19.74], [-0.65, 2.5, 30.93], [-10.9, 1.58, 30.93], [-12.7, 0.44, 30.75], [-8.53, 2.57, 30.65], [-9.14, 4.63, 30.33], [-10.97, 3.57, 29.79], [-0.85, 3.63, 28.81], [-12.26, 1.58, 28.79], [-9.88, 1.6, 28.47], [-8.58, 3.66, 28.33], [-11.29, 3.63, 27.44], [-0.44, 0.64, 27.09], [-0.9, 2.69, 26.46], [-9.58, 4.63, 26.56], [-11.42, 1.63, 26.14], [-8.92, 2.56, 26.09], [-0.5, 0.51, 24.79], [-10.77, 3.68, 24.8], [-12.58, 2.56, 24.34], [-8.56, 4.77, 24.43], [-8.98, 2.7, 23.83], [-10.87, 1.58, 23.43], [-0.87, 1.59, 22.57], [-12.3, 3.69, 22.47], [-9.95, 3.74, 22.21], [-8.56, 1.6, 22.03], [-11.38, 1.48, 21.04], [-0.51, 2.72, 20.71], [-1.0, 0.64, 19.96], [-9.57, 2.67, 20.4], [-11.41, 3.66, 19.9], [-8.89, 4.7, 19.72]], "relaxed_positions_A": [[-9.55, 4.13, 7.47], [-10.34, 6.2, 9.46], [-11.14, 4.13, 11.59], [-8.48, 6.29, 13.67], [-9.71, 4.33, 15.69], [-11.01, 5.4, 18.24], [-7.96, 0.01, 7.47], [-8.75, 2.07, 9.46], [-9.55, 0.0, 11.59], [-7.01, 2.1, 13.65], [-8.02, 0.12, 15.85], [-8.37, 2.48, 17.69], [-6.37, 4.13, 7.47], [-7.16, 6.2, 9.46], [-7.95, 4.13, 11.59], [-5.28, 6.34, 13.69], [-6.49, 4.28, 15.72], [-6.93, 6.34, 17.79], [-4.77, 0.01, 7.47], [-5.56, 2.07, 9.46], [-6.36, 0.0, 11.59], [-3.79, 2.15, 13.6], [-4.87, 0.31, 15.86], [-5.05, 2.62, 17.84], [-3.18, 4.13, 7.47], [-3.97, 6.2, 9.46], [-4.77, 4.13, 11.59], [-2.12, 6.28, 13.62], [-3.29, 4.3, 15.73], [-3.91, 6.44, 17.61], [-1.59, 0.01, 7.47], [-2.38, 2.07, 9.46], [-3.18, 0.0, 11.59], [-0.5, 2.19, 13.62], [-1.71, 0.27, 15.57], [-1.49, 2.45, 17.58], [-12.74, 4.13, 7.47], [-0.79, 6.2, 9.46], [-1.58, 4.13, 11.59], [-11.65, 6.3, 13.59], [-0.15, 4.41, 15.66], [-0.75, 6.94, 17.89], [-11.14, 0.01, 7.47], [-11.93, 2.07, 9.46], [-12.73, 0.0, 11.59], [-10.15, 2.16, 13.63], [-11.12, 0.19, 15.59], [-11.36, 1.57, 18.29], [-7.02, 0.42, 30.99], [-4.53, 7.76, 30.99], [-6.32, 6.61, 30.81], [-2.16, 0.49, 30.7], [-2.76, 2.55, 30.38], [-4.6, 1.5, 29.85], [-7.22, 1.55, 28.87], [-5.89, 7.76, 28.85], [-3.51, 7.78, 28.53], [-2.21, 1.58, 28.39], [-4.92, 1.55, 27.49], [-6.81, 6.82, 27.15], [-7.27, 0.61, 26.52], [-3.21, 2.56, 26.62], [-5.04, 7.81, 26.2], [-2.55, 0.49, 26.15], [-6.86, 6.67, 24.83], [-4.39, 1.61, 24.84], [-6.21, 0.48, 24.39], [-2.18, 2.69, 24.46], [-2.62, 0.63, 23.83], [-4.5, 7.75, 23.49], [-7.23, 7.77, 22.61], [-5.92, 1.61, 22.51], [-3.55, 1.63, 22.15], [-2.2, 7.77, 21.98], [-4.99, 7.71, 21.15], [-6.84, 0.61, 20.69], [-7.39, 6.81, 20.17], [-3.23, 0.5, 20.26], [-5.03, 1.64, 20.06], [-2.61, 2.6, 19.81], [-0.65, 6.61, 30.99], [-10.9, 5.7, 30.99], [-12.69, 4.55, 30.81], [-8.53, 6.68, 30.7], [-9.13, 0.49, 30.38], [-10.97, 7.69, 29.85], [-0.85, 7.74, 28.87], [-12.26, 5.7, 28.85], [-9.88, 5.71, 28.53], [-8.58, 7.77, 28.39], [-11.29, 7.74, 27.49], [-0.44, 4.76, 27.15], [-0.9, 6.8, 26.52], [-9.58, 0.49, 26.62], [-11.42, 5.74, 26.2], [-8.92, 6.68, 26.15], [-0.49, 4.6, 24.84], [-10.76, 7.81, 24.83], [-12.6, 6.68, 24.42], [-8.54, 0.61, 24.47], [-8.99, 6.81, 23.83], [-10.88, 5.69, 23.52], [-0.87, 5.71, 22.65], [-12.28, 7.81, 22.55], [-9.94, 7.83, 22.16], [-8.62, 5.7, 22.02], [-11.36, 5.73, 21.17], [-0.48, 6.85, 20.8], [-0.98, 4.78, 20.09], [-9.58, 6.76, 20.28], [-11.47, 7.69, 19.66], [-9.0, 0.6, 19.82], [-7.02, 4.55, 30.99], [-4.53, 3.63, 30.99], [-6.32, 2.49, 30.81], [-2.16, 4.62, 30.7], [-2.76, 6.68, 30.38], [-4.6, 5.63, 29.85], [-7.22, 5.68, 28.87], [-5.89, 3.63, 28.85], [-3.51, 3.65, 28.53], [-2.21, 5.71, 28.39], [-4.92, 5.68, 27.49], [-6.81, 2.69, 27.15], [-7.27, 4.74, 26.52], [-3.21, 6.68, 26.62], [-5.04, 3.68, 26.2], [-2.55, 4.62, 26.15], [-6.86, 2.54, 24.83], [-4.39, 5.74, 24.84], [-6.22, 4.61, 24.38], [-2.19, 6.83, 24.47], [-2.63, 4.76, 23.84], [-4.5, 3.62, 23.5], [-7.23, 3.65, 22.61], [-5.92, 5.74, 22.49], [-3.56, 5.76, 22.13], [-2.22, 3.65, 22.02], [-4.96, 3.68, 21.17], [-6.83, 4.73, 20.71], [-7.36, 2.67, 20.05], [-3.22, 4.67, 20.26], [-5.07, 5.73, 19.78], [-2.55, 6.73, 19.75], [-0.65, 2.49, 30.99], [-10.9, 1.57, 30.99], [-12.69, 0.42, 30.81], [-8.53, 2.56, 30.7], [-9.13, 4.62, 30.38], [-10.97, 3.56, 29.85], [-0.85, 3.61, 28.87], [-12.26, 1.57, 28.85], [-9.88, 1.58, 28.53], [-8.58, 3.65, 28.39], [-11.29, 3.62, 27.49], [-0.44, 0.63, 27.15], [-0.9, 2.68, 26.52], [-9.58, 4.62, 26.62], [-11.42, 1.62, 26.2], [-8.92, 2.55, 26.15], [-0.5, 0.49, 24.84], [-10.76, 3.67, 24.85], [-12.59, 2.55, 24.39], [-8.55, 4.75, 24.47], [-8.99, 2.67, 23.87], [-10.88, 1.56, 23.46], [-0.86, 1.58, 22.61], [-12.3, 3.68, 22.5], [-9.94, 3.71, 22.25], [-8.55, 1.58, 22.06], [-11.4, 1.47, 21.09], [-0.52, 2.69, 20.74], [-1.0, 0.62, 19.95], [-9.56, 2.64, 20.44], [-11.41, 3.65, 19.97], [-8.89, 4.68, 19.75]], "largest_force_eV_per_A": 0.029}, "notes_on_the_results": {"warnings": ["In the joined cell, through much of the slab of Sn, some distances between neighbours have changed by about 0.3 Å beyond any strain, so it may no longer have the structure that is named."]}, "run_times": ["structure search with the learned potential PET-MAD and D3 (176 atoms): 191 s on 16 vCPUs (Intel Xeon).", "r²SCAN+rVV10 relaxation of a slab in our DFT code, 3 runs (48 to 176 atoms): 79 to 719 s each on 16 vCPUs (Intel Xeon).", "r²SCAN+rVV10 single point of a slab in our DFT code (176 atoms): 335 s on 60 vCPUs (AMD EPYC).", "r²SCAN+rVV10 single point of a slab in our DFT code, 2 runs (48 to 128 atoms): 47 to 448 s each on 16 vCPUs (AMD EPYC, Intel Xeon)."]}